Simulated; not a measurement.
{"material": "amorphous SiO₂/largely crystalline HfO₂ with an oxide layer of 75% Nd and 25% Sr", "family": "dipole layers between amorphous silica and largely crystalline hafnia", "design": {"dopant": "Nd", "codopant": "Sr", "share": 25}, "added_cations_1e14_per_cm2": {"Nd": 5.44, "Sr": 1.81}, "method": "Learned potentials made this structure. NEP89 quenched the two films, and PET-MAD relaxed them, and then, with every mass set to 25 u, melted the middle of the stack at 5000 K, held it at 3200 K for 4.5 ps, cooled it to 1400 K in 9 ps and then to 100 K, and relaxed it. r²SCAN in our DFT code at 500 eV (PAW, Γ point, dipole correction) then relaxed it for up to 12 steps, towards 0.12 eV/Å. Atoms tagged 0 stayed where the potentials put them, and those tagged 2 moved as one body. The undoped stacks' and crystalline oxides' values were calculated beforehand in our DFT code, with the same PAW files. A threshold shift is the vacuum step of a blank, which is the same stack with a layer of HfO₂, less this stack's. The learned potential is poor for open 4f shells, so it melted La in place of Nd, and only the DFT relaxation tells the two apart. There Nd is trivalent, with its 4f electrons held in the core, so their levels are left out of the gap.", "check_against_measurements": "This method missed its check: for six elements, differences between mean shifts were 0.32 V off, where 0.25 was allowed and predicting no change gives 0.44. That supports a large change's direction, and not its size. The other quantities are unchecked. No measured shift was compared for Nd. Measured with Sr alone, in other stacks: the most negative of five caps of unknown dose (Kirsch et al., Applied Physics Letters, 2008), whose shifts were 0.25 to 0.6 V in size (Sivasubramani et al., VLSI Symposium 2007).", "limits": "There is no silicon channel, gate metal or fixed charge, and the layer was put at the interface by hand. The potentials have no explicit long-range electrostatics. PET-MAD's energies favour large dipoles more than r²SCAN's do, so it probably exaggerates differences between layers. The slab's free faces can set its gap. The melt's height is fixed by an assumed volume for each oxide, which the added thickness mostly repeats.", "note": "This is one small glass. Its step scatters from glass to glass by 0.6 to 1.2 V, depending on the layer, so only the mean of many is a prediction. A state's shares are as our DFT code divides it among the atoms, and another division would give other shares.", "caution": "Some of these results are doubtful; see the notes after them.", "zero_of_the_shifts": "The blank only adds HfO₂ to HfO₂, which should shift nothing, yet its vacuum step lies 0.26 ± 0.05 V from that of the stack with no layer, for an unknown cause. So the zero of these shifts is unsure by about that much, and those from the blank were mostly more negative than the measured ones.", "threshold_shift_of_all_cells_V": {"mean": -0.916, "standard_error": 0.079, "cells": 127, "mean_from_the_stack_with_no_layer": -0.652}, "r2SCAN": {"vacuum_step_hafnia_less_silica_eV": -1.109, "slab_gap_eV": 3.961, "highest_filled_state_shares": {"Si": 0.0, "O": 0.95, "Hf": 0.02, "Nd": 0.03, "Sr": 0.0}, "lowest_empty_state_shares": {"Si": 0.0, "O": 0.4, "Hf": 0.58, "Nd": 0.01, "Sr": 0.0}, "threshold_shift_V": -1.293, "largest_force_left_eV_per_angstrom": 0.117, "dopants": {"Nd": {"effective_coordination_number": 5.09, "oxygen_bond_angstrom": 2.39, "share_of_its_oxygens_on_Si": 0.61, "share_of_its_oxygens_on_Hf": 0.52}, "Sr": {"effective_coordination_number": 4.7, "oxygen_bond_angstrom": 2.489, "share_of_its_oxygens_on_Si": 0.7, "share_of_its_oxygens_on_Hf": 0.3}}, "Si_O_Si_bridges": 40, "oxygens_on_one_Si": 17, "O_O_bonds": 0}, "structure_from_the_learned_potentials": {"cell_angstrom": [10.5, 10.5, 29.0], "elements": "Si O O O O O Si Si Si O O Si O O O O Si O Si O O Si Si O O O Si O O Si O O Si Si O Si O Si O O Si Si Si O O O O O Si O O O O O O O O O Si O O O Si O Si O Si O O O Si O Hf Hf Hf O O O O O O O O O O O O Hf Hf Hf O O Hf Hf Hf O Hf Hf O Hf Hf O O O O O Hf O O O Hf Hf O Hf O O O Hf O Hf O O O O O O O O Hf O O O O O O Hf Hf Hf O Hf O O O O Nd Nd Nd O O O Nd O O O Sr Sr Nd O O O Nd O O", "tags": "1110001011101001010110000001010001111000110010010101001010110110100101012222112221122111111211222121212111221111211122122111122222122121222111221111111111111111111", "positions_angstrom": [[10.341, 5.796, 10.829], [9.105, 5.569, 9.749], [4.153, 0.438, 9.481], [1.648, 9.165, 5.464], [3.771, 7.743, 5.087], [7.476, 1.032, 5.728], [4.268, 3.764, 12.803], [8.667, 5.42, 8.141], [6.768, 4.478, 14.547], [3.284, 2.662, 13.54], [10.088, 9.813, 15.674], [5.131, 8.196, 5.874], [8.558, 0.839, 13.691], [7.151, 5.95, 8.021], [3.136, 3.356, 7.03], [7.696, 8.888, 13.156], [9.757, 3.975, 6.118], [0.804, 1.667, 14.036], [4.71, 3.02, 7.002], [5.513, 6.878, 12.18], [2.015, 4.246, 9.243], [0.182, 9.459, 6.08], [2.316, 7.725, 5.783], [6.136, 0.165, 7.75], [9.752, 8.157, 5.743], [8.655, 4.036, 7.307], [6.038, 0.501, 6.19], [0.984, 6.869, 10.465], [9.465, 2.635, 5.313], [2.017, 3.799, 10.816], [4.958, 1.707, 6.064], [1.26, 6.576, 5.364], [10.224, 6.617, 5.928], [2.307, 7.756, 10.927], [2.868, 7.209, 12.38], [4.27, 6.779, 13.146], [10.373, 4.593, 14.123], [5.891, 5.716, 7.032], [1.317, 1.88, 8.331], [0.708, 3.971, 6.835], [5.477, 1.139, 8.942], [9.419, 5.8, 13.712], [0.189, 0.71, 8.49], [9.818, 6.382, 7.5], [7.837, 2.746, 11.801], [0.458, 9.828, 7.656], [9.933, 0.17, 5.365], [6.591, 1.217, 10.119], [9.016, 1.282, 6.081], [5.78, 3.708, 13.577], [6.062, 6.858, 5.858], [10.288, 0.542, 10.032], [9.345, 1.273, 7.702], [4.539, 5.926, 7.923], [3.46, 7.593, 9.768], [2.402, 7.455, 7.393], [7.807, 5.511, 13.787], [9.585, 5.311, 5.19], [6.477, 1.95, 11.589], [3.983, 5.252, 13.748], [4.741, 8.423, 7.444], [1.911, 9.248, 11.331], [2.375, 1.618, 14.403], [5.104, 2.772, 8.546], [7.238, 10.382, 13.656], [5.697, 9.625, 5.367], [1.774, 3.389, 7.9], [1.819, 2.247, 11.136], [5.662, 4.224, 6.432], [0.498, 4.382, 11.261], [3.788, 7.325, 8.2], [6.203, 0.624, 12.594], [4.381, 4.442, 23.474], [7.881, 9.695, 23.492], [6.131, 1.778, 22.377], [7.881, 0.663, 22.099], [4.209, 1.29, 18.016], [6.046, 5.492, 15.654], [6.132, 8.4, 23.861], [4.382, 3.189, 21.889], [7.885, 8.444, 21.906], [2.762, 1.756, 15.97], [3.272, 4.43, 11.583], [6.129, 5.589, 23.906], [6.128, 0.344, 23.913], [6.826, 3.811, 19.447], [6.172, 6.884, 20.195], [0.124, 8.602, 17.137], [4.365, 0.454, 19.784], [3.892, 5.964, 15.937], [2.07, 6.662, 15.302], [4.381, 0.662, 22.092], [0.741, 5.303, 15.896], [0.788, 5.93, 19.6], [4.38, 9.696, 23.488], [0.88, 0.663, 22.092], [0.881, 4.444, 23.479], [7.864, 5.455, 19.911], [4.383, 8.442, 21.905], [6.77, 4.12, 17.39], [7.879, 4.442, 23.477], [8.483, 2.788, 17.899], [2.631, 0.346, 23.91], [9.765, 6.919, 14.85], [7.771, 0.359, 18.514], [2.537, 6.8, 20.187], [2.632, 7.032, 22.386], [9.627, 3.15, 23.852], [6.555, 10.102, 15.122], [0.127, 3.51, 16.691], [4.29, 7.689, 19.491], [1.173, 0.168, 19.845], [9.634, 8.402, 23.862], [7.816, 1.916, 19.616], [9.704, 4.506, 19.783], [1.703, 4.162, 18.879], [7.882, 5.918, 22.094], [9.63, 1.781, 22.381], [2.85, 9.49, 19.632], [9.632, 7.033, 22.387], [2.633, 5.591, 23.907], [1.179, 1.429, 18.261], [5.372, 9.312, 19.038], [9.784, 1.617, 20.184], [4.744, 4.0, 17.444], [2.632, 3.15, 23.844], [0.876, 3.19, 21.895], [9.632, 0.345, 23.913], [2.631, 1.779, 22.375], [7.88, 3.19, 21.892], [4.205, 7.081, 17.605], [9.631, 5.59, 23.907], [0.882, 5.915, 22.093], [6.035, 1.408, 20.348], [0.881, 8.441, 21.905], [10.498, 3.029, 18.62], [0.881, 9.697, 23.488], [6.132, 7.033, 22.385], [6.13, 3.148, 23.846], [3.031, 2.948, 17.606], [10.433, 9.39, 18.926], [9.505, 6.92, 20.23], [4.382, 5.915, 22.088], [2.631, 8.403, 23.859], [7.885, 8.844, 19.331], [7.408, 7.836, 15.397], [3.37, 0.586, 11.523], [4.467, 7.575, 14.594], [9.556, 6.385, 12.161], [0.491, 6.497, 17.668], [9.435, 1.493, 15.722], [8.566, 8.218, 17.236], [2.558, 4.431, 16.224], [2.975, 0.118, 14.042], [1.318, 8.728, 14.058], [7.37, 7.627, 11.205], [9.95, 1.849, 11.881], [2.026, 9.11, 16.575], [7.6, 5.794, 17.982], [4.994, 2.676, 11.615], [3.964, 10.014, 16.278], [2.686, 1.521, 20.317], [7.526, 3.454, 15.544]]}, "structure_after_r2SCAN": {"cell_angstrom": [10.5, 10.5, 29.0], "elements": "Si O O O O O Si Si Si O O Si O O O O Si O Si O O Si Si O O O Si O O Si O O Si Si O Si O Si O O Si Si Si O O O O O Si O O O O O O O O O Si O O O Si O Si O Si O O O Si O Hf Hf Hf O O O O O O O O O O O O Hf Hf Hf O O Hf Hf Hf O Hf Hf O Hf Hf O O O O O Hf O O O Hf Hf O Hf O O O Hf O Hf O O O O O O O O Hf O O O O O O Hf Hf Hf O Hf O O O O Nd Nd Nd O O O Nd O O O Sr Sr Nd O O O Nd O O", "tags": "1110001011101001010110000001010001111000110010010101001010110110100101012222112221122111111211222121212111221111211122122111122222122121222111221111111111111111111", "positions_angstrom": [[10.355, 5.756, 10.801], [9.102, 5.539, 9.738], [4.228, 0.389, 9.517], [1.648, 9.165, 5.464], [3.771, 7.743, 5.087], [7.476, 1.032, 5.728], [4.225, 3.633, 12.72], [8.667, 5.42, 8.141], [6.769, 4.343, 14.397], [3.257, 2.485, 13.437], [9.972, 9.704, 15.583], [5.131, 8.196, 5.874], [8.514, 0.633, 13.515], [7.151, 5.95, 8.021], [3.136, 3.356, 7.03], [7.569, 8.702, 12.996], [9.757, 3.975, 6.118], [0.73, 1.558, 13.913], [4.71, 3.02, 7.002], [5.408, 6.656, 12.117], [1.985, 4.24, 9.239], [0.182, 9.459, 6.08], [2.316, 7.725, 5.783], [6.136, 0.165, 7.75], [9.752, 8.157, 5.743], [8.655, 4.036, 7.307], [6.038, 0.501, 6.19], [1.001, 6.812, 10.414], [9.465, 2.635, 5.313], [1.965, 3.722, 10.789], [4.958, 1.707, 6.064], [1.26, 6.576, 5.364], [10.224, 6.617, 5.928], [2.314, 7.706, 10.902], [2.805, 7.112, 12.362], [4.193, 6.62, 13.11], [10.305, 4.481, 14.021], [5.891, 5.716, 7.032], [1.317, 1.88, 8.331], [0.708, 3.971, 6.835], [5.504, 1.146, 8.945], [9.387, 5.724, 13.646], [0.189, 0.71, 8.49], [9.818, 6.382, 7.5], [7.812, 2.719, 11.828], [0.458, 9.828, 7.656], [9.933, 0.17, 5.365], [6.678, 1.271, 10.046], [9.016, 1.282, 6.081], [5.74, 3.597, 13.46], [6.062, 6.858, 5.858], [10.268, 0.534, 10.021], [9.345, 1.273, 7.702], [4.539, 5.926, 7.923], [3.484, 7.55, 9.769], [2.402, 7.455, 7.393], [7.766, 5.431, 13.645], [9.585, 5.311, 5.19], [6.472, 1.9, 11.543], [3.91, 5.085, 13.698], [4.741, 8.423, 7.444], [1.94, 9.204, 11.283], [2.301, 1.464, 14.28], [5.104, 2.772, 8.546], [7.165, 10.207, 13.499], [5.697, 9.625, 5.367], [1.774, 3.389, 7.9], [1.758, 2.172, 11.096], [5.662, 4.224, 6.432], [0.458, 4.316, 11.228], [3.788, 7.325, 8.2], [6.144, 0.528, 12.476], [4.291, 4.135, 23.275], [7.791, 9.387, 23.293], [6.041, 1.47, 22.178], [7.791, 0.355, 21.901], [4.133, 0.963, 17.81], [6.046, 5.314, 15.531], [6.043, 8.093, 23.662], [4.292, 2.882, 21.69], [7.795, 8.136, 21.708], [2.684, 1.536, 15.842], [3.237, 4.328, 11.533], [6.039, 5.282, 23.708], [6.038, 0.036, 23.714], [6.783, 3.485, 19.225], [6.106, 6.584, 20.016], [-0.05, 8.369, 16.945], [4.296, 0.157, 19.594], [3.85, 5.704, 15.844], [2.04, 6.408, 15.174], [4.291, 0.354, 21.893], [0.718, 5.073, 15.806], [0.699, 5.635, 19.436], [4.291, 9.389, 23.29], [0.791, 0.356, 21.894], [0.791, 4.136, 23.28], [7.79, 5.119, 19.757], [4.294, 8.134, 21.706], [6.748, 3.853, 17.206], [7.79, 4.134, 23.278], [8.426, 2.429, 17.666], [2.541, 0.039, 23.711], [9.676, 6.844, 14.776], [7.679, -0.003, 18.383], [2.448, 6.5, 20.007], [2.543, 6.725, 22.187], [9.538, 2.843, 23.654], [6.442, 9.902, 14.945], [0.084, 3.246, 16.523], [4.206, 7.413, 19.354], [1.084, -0.14, 19.65], [9.544, 8.095, 23.664], [7.741, 1.561, 19.405], [9.63, 4.195, 19.602], [1.624, 3.875, 18.718], [7.792, 5.61, 21.895], [9.54, 1.473, 22.182], [2.772, 9.196, 19.458], [9.543, 6.726, 22.188], [2.543, 5.283, 23.708], [1.103, 1.131, 18.079], [5.33, 9.014, 18.926], [9.71, 1.312, 19.999], [4.724, 3.698, 17.246], [2.542, 2.843, 23.646], [0.787, 2.883, 21.696], [9.542, 0.038, 23.715], [2.541, 1.472, 22.176], [7.791, 2.883, 21.693], [4.157, 6.806, 17.486], [9.541, 5.283, 23.708], [0.793, 5.608, 21.894], [5.934, 1.15, 20.152], [0.792, 8.133, 21.706], [10.428, 2.725, 18.444], [0.791, 9.39, 23.289], [6.042, 6.725, 22.186], [6.04, 2.841, 23.647], [2.983, 2.685, 17.488], [10.309, 9.097, 18.764], [9.404, 6.619, 20.037], [4.293, 5.608, 21.89], [2.541, 8.095, 23.66], [7.767, 8.446, 19.138], [7.244, 7.655, 15.167], [3.33, 0.563, 11.49], [4.47, 7.4, 14.553], [9.586, 6.348, 12.124], [0.406, 6.249, 17.523], [9.352, 1.352, 15.542], [8.404, 7.961, 17.034], [2.511, 4.189, 16.142], [2.883, -0.042, 13.902], [1.202, 8.552, 13.952], [7.288, 7.276, 11.135], [9.906, 1.792, 11.852], [1.886, 8.856, 16.383], [7.56, 5.506, 17.844], [4.955, 2.572, 11.522], [3.817, 9.838, 16.062], [2.607, 1.231, 20.11], [7.55, 3.281, 15.333]]}, "notes_on_the_results": {"known_limit": "Where our DFT code holds a lanthanide's 4f shell in the core, it uses pslibrary's PAW files with an added f projector. That projector was set by agreement with VASP, so a repeat in VASP isn't wholly independent. "}, "run_times": ["melt and quench of 2 cells with the learned potential PET-MAD, 64 runs (163 atoms): 2,033 to 6,012 s each on 4 vCPUs (AMD EPYC, Intel Xeon).", "r²SCAN relaxation in our DFT code, 127 runs (163 atoms): 137 to 803 s each on 16 vCPUs (AMD EPYC, Intel Xeon).", "HSE06 single point in our DFT code, 4 runs (163 atoms): 498 to 912 s each on 16 vCPUs (AMD EPYC, Intel Xeon)."]}